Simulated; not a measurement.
{"formula": "MnPtRhO6", "space_group": "P-31c", "property": "band gap", "method": {"name": "HSE06, without phonons or spin–orbit coupling", "program": "dft", "known_error": "In our tests on 44 magnetic insulators of 3d metals, HSE06 missed the measured gap, mostly an edge of absorption, by 0.7 eV on average, and was usually too wide."}, "notes": ["HSE06 with spin–orbit coupling isn't set up here for magnets.", "Spin–orbit coupling, which is left out, may change this gap.", "The remaining notes are on the crystal's structure and ground state.", "Without a U, r²SCAN can turn an insulating oxide or halide with moments into a metal.", "The magnetic orders were compared without spin–orbit coupling, which is strong on Rh, and can change which is lowest.", "r²SCAN can give a metal moments that are too large, or that the real one lacks, and can choose the wrong order."], "caution": "Some of these results are doubtful; see the notes after them.", "structure": {"cell": {"a": 4.975, "c": 8.348}, "sites": [["Mn", "2b", 0, 0, 0], ["Pt", "2c", "1/3", "2/3", 0.25], ["Rh", "2d", "2/3", "1/3", 0.25], ["O", "12i", 0.0019, 0.3331, 0.6197]], "relaxed_in": "r²SCAN", "starting_structure": "a calculated one from the Alexandria database"}, "values": {"band_gap_eV": 0.47, "gap_type": "direct", "valence_top_at": "Γ", "conduction_bottom_at": "Γ", "least_direct_gap_eV": 0.47, "band_gap_with_spin_orbit_eV": null}, "ground_state": {"method": "r²SCAN", "program": "dft", "energy_above_hull_meV_per_atom": 169, "band_gap_eV": 0.0, "band_gap_with_spin_orbit_eV": 0.0, "magnetic_order": "ferrimagnetic"}, "notes_on_the_results": {"notes": ["Both edges belong to the minority spin.", "HSE06 can hold up moments and open a false gap in a compound of a 4d or 5d metal that is really a metal, as many ruthenates and molybdates are.", "The remaining notes are on the crystal's structure and ground state.", "The Mn ions lie on a symmetry axis and, by a rough count from the net moment, may have their d level partly filled. Uniform strains that split it led to no clearly lower state, but no run started from a Jahn–Teller distortion that alternates from ion to ion. So r²SCAN could have missed a gap that needs such a distortion, or an order of the orbitals or charges."]}, "run_times": {"this_property": ["HSE06 single point with band energies, 3 runs (18 atoms, 144 k-points, spin-polarised): from 2.2 min (bands at 4 k-points) to 2.7 min (bands at 10 k-points) on 16 vCPUs (AMD EPYC), summing to 7.2 min.", "PBEsol+U single point, 6 runs (18 atoms, 18 k-points, spin-polarised): 7 to 16 s each on 4 vCPUs (AMD EPYC), summing to 66 s.", "PBEsol+U search for the lowest filling of the orbitals (18 atoms, 18 k-points, spin-polarised, light settings): 9 s on 4 vCPUs (AMD EPYC).", "Together these used 2.0 vCPU-hours."]}}